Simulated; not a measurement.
{"film": "amorphous Zr₂Al₂O₇", "guest": "Tl", "charge": "+1", "method": "Plane-wave PAW DFT in our DFT code, at Γ, in fixed periodic cells with one added atom of the guest. Many starts were proposed by a learned potential, and r²SCAN found every structure here, with a cutoff of 330 eV, coarse grids and a held total spin. Energies are single points at those structures, with a free spin and the program's search for lower electronic states, in r²SCAN, r²SCAN+rVV10 and PBEsol at 570 eV, and in HSE06 and DD-PBE0 at 510 eV. (The cutoffs are smooth, and the program's warnings quote their upper ends, 10% higher.) Another method may prefer another site, spin or path than r²SCAN's. DD-PBE0 is PBE0 with 1/ε∞ of exact exchange, here 0.26. A full shell with a wide gap was tested for a magnetic state only in r²SCAN. There is no spin–orbit coupling, and no thermal or zero-point term. A cell's highest filled and lowest empty Kohn–Sham levels are given where they lie at the guest, shifted for its images, which can put them outside the gap.", "cells": "The film is modelled by 6 periodic cells, with no surface, which were chosen from 8 for a low energy and a wide gap. First the learned potential PET-MAD-S 1.6 quenched them from the melt at a median rate of about 60 K/ps, with springs to keep hot anions from pairing. r²SCAN, in an earlier build of our DFT code, then aged each by keeping whichever of over 100 local disturbances lowered it, and r²SCAN+rVV10 relaxed it to zero stress. This record uses 2 of them.", "check_against_measurements": "This film and charge haven't been checked. In the method's main check, which it missed, singly charged ions' barriers in SiO₂ and As₂Se₃ were about a quarter too low. Six looser comparisons were from 56% too low to 31% too high, and four disputed or doubtful measurements were missed by factors of 2 to 9.", "known_errors": "Cells' barriers scatter by a median 21% of their mean. A missed chain leaves a barrier too high, and a missed site too low. Searched twice as hard from another seed, 11 barriers under 2.8 eV moved by a mean of 7% (37% at worst). Higher ones are usually too high: 11 moved by a mean of 12% (39% at worst), mostly downwards. The RPA, at r²SCAN's structures, differed from 113 full shells' barriers by a mean of 4%, and VASP's r²SCAN from 14 barriers by 1%. In cells four times as large, 9 barriers at charge +1 moved by a mean of 1.4%, and 3 other saddles weren't found again. Real films have rarer and deeper traps, and other defects, than a few small cells do.", "film_alone": {"atoms_in_a_cell": {"Al": 20, "O": 70, "Zr": 20}, "density_g_per_cm3": 4.74, "r²SCAN_permittivity_at_Γ_as_a_median_of_three_cells": {"static": 15.85, "optical": 3.91}, "gap_at_Γ_eV": {"r²SCAN": 4.27, "r²SCAN+rVV10": 4.26, "PBEsol": 3.74, "HSE06": 5.4, "DD-PBE0": 6.26}}, "definitions": "A cell's barrier is the highest top on the lowest chain of hops found that takes the guest from its lowest site to a site at least 10 Å away, and counts from the lowest site. The search, in r²SCAN, pulled the guest from the low sites in many directions, ran elastic bands between some of them, converged the saddles that mattered, and relaxed to both sides of each. The other methods were run only at the first site and r²SCAN's one or two highest tops, so they can miss their own highest. It's that atom's own barrier, with no field and no other defect. The charge is the whole cell's, and the barrier has no correction for its images. The film's strain energy is that of its atoms as they stand, with the guest taken away, over the untouched film. Its lasting change compares the last site with the first, each emptied and relaxed. Two of the film's atoms count as bonded up to 0.33 Å over their covalent radii's sum, unless both are Si, Ge, B or P and they share two or more N, O or C neighbours. A bond is listed as broken or made only if their distance also changes by over 0.5 Å, and a metal's contacts with metals, Si or Ge aren't listed.", "this_charge's_mean_energy_over_the_stablest_at_mid-gap_eV": {"r²SCAN": 0.0, "HSE06": 0.0}, "methods_spread_percent_of_r²SCAN's": 4, "methods_agree_on_the_cells'_order": false, "rates": {"about": "log₁₀ of the rate a second of such a move, from each method's mean barrier, with an assumed prefactor of 10¹³ a second, no field, and the film and the charge unchanged. An error of 0.2 eV is 1.5 powers of ten at 400 °C.", "100 °C": {"r²SCAN": -39.0, "r²SCAN+rVV10": -39.4, "PBEsol": -37.8, "HSE06": -37.4, "DD-PBE0": -37.5, "r²SCAN's_slowest_and_fastest_cells": [-39.2, -38.9]}, "400 °C": {"r²SCAN": -15.8, "r²SCAN+rVV10": -16.0, "PBEsol": -15.2, "HSE06": -14.9, "DD-PBE0": -15.0, "r²SCAN's_slowest_and_fastest_cells": [-15.9, -15.8]}}, "by_cell": {"cell 1": {"search": "6 paths that a learned potential proposed, 614 pulls and 22 bands met 152 sites and 36 converged saddles, in 20,182 force calls, of which the last 5,043 gained little or nothing. It had gone on from a lower site that was found after it first ended.", "r²SCAN": {"lowest_site": {"film's_bonds_changed": {"broken": {"Al–O": 7, "Zr–O": 12}, "made": {"Al–O": 15, "Zr–O": 14}}, "neighbours_Å": "O 2.37, O 2.49, O 2.55, O 2.66, O 2.71, Zr 2.96", "guest's_Bader_charge_e": 0.76, "cell's_moment_μB": 0, "highest_filled_level": {"over_the_film's_valence_edge_eV": 0.47, "share_on_the_guest": 0.29}, "film's_strain_energy_eV": 2.21, "atoms_within_3.6_Å_of_the_guest_xyz": "O 1.41 -1.19 -1.49; O -2.01 -1.47 0.06; O -0.82 1.43 -1.95; O -2.07 1.57 0.59; O 0.53 -2.39 1.16; Zr 2.10 1.63 1.30; O 0.49 2.93 0.18; Al 1.53 -2.60 -0.34; O 0.32 1.80 2.50; Al -2.51 1.63 -1.19; O 2.51 -0.21 2.12; Zr -1.59 -2.17 1.91; O 3.21 0.64 -0.45; Al -0.86 2.86 1.52; O -0.24 -0.99 3.22; O 0.12 -3.26 -1.27"}, "highest_top": {"distance_from_the_lowest_site_Å": 5.3, "film's_bonds_changed_since_then": {"broken": {"Al–O": 14, "Zr–O": 10}, "made": {"Al–O": 6, "Zr–O": 8}}, "neighbours_Å": "O 2.25, O 2.47, O 2.51, O 2.56, Al 2.58, O 2.60, O 2.69, Al 2.77, Zr 2.90", "guest's_Bader_charge_e": 0.59, "cell's_moment_μB": 0, "highest_filled_level": {"over_the_film's_valence_edge_eV": 0.88, "share_on_the_guest": 0.26}, "film's_strain_energy_eV": 4.15, "atoms_within_3.6_Å_of_the_guest_xyz": "O 2.15 0.14 0.67; O 0.70 -1.66 -1.69; O 1.23 1.55 -1.55; O -1.24 2.18 0.50; Al -2.30 -1.11 -0.34; O 0.01 0.51 2.54; O -1.72 -1.66 1.23; Al -0.60 -1.19 2.43; O 0.97 -1.83 2.01; Zr -0.33 0.19 -2.87; Al 2.53 -1.62 0.43; O -2.05 -0.79 -2.11; O -1.39 1.91 -2.09; Zr -0.01 3.05 -1.05; O -3.43 0.24 0.02; Zr 2.07 0.06 2.75; Zr -0.21 2.63 2.30; Al -2.95 1.91 0.17; Zr 3.28 1.16 -0.91"}, "hops": [{"top_eV": 3.54, "neighbours_at_the_top_Å": "O 2.15, O 2.36, O 2.63, Zr 2.70", "next_site_eV": 2.68, "neighbours_there_Å": "O 2.19, O 2.39, O 2.58, O 2.67, O 2.67, Zr 2.75", "guest_moves_Å": 2.8, "film's_largest_move_Å": 2.1, "lesser_sites_passed": 6}, {"neighbours_at_the_top_Å": "O 2.25, O 2.47, O 2.51, O 2.56, Al 2.58, O 2.60, O 2.69, Al 2.77, Zr 2.90", "next_site_eV": 1.26, "neighbours_there_Å": "O 2.43, O 2.51, O 2.63, O 2.69, O 2.71, O 2.71, Al 2.88, Zr 2.90", "guest_moves_Å": 4.7, "film's_largest_move_Å": 2.2, "lesser_sites_passed": 6}, {"top_eV": 3.4, "neighbours_at_the_top_Å": "O 2.17, O 2.54, O 2.58, O 2.65, Al 2.75, Zr 2.85", "next_site_eV": 1.04, "neighbours_there_Å": "O 2.38, O 2.40, O 2.54, O 2.69, Zr 3.03", "guest_moves_Å": 5.0, "film's_largest_move_Å": 1.3, "lesser_sites_passed": 8}, {"top_eV": 1.88, "neighbours_at_the_top_Å": "O 2.37, O 2.48, O 2.62, O 2.63, O 2.65, Zr 2.98", "next_site_eV": 1.08, "neighbours_there_Å": "O 2.38, O 2.42, O 2.47, O 2.66, Al 2.72, Zr 3.00, Al 3.00", "guest_moves_Å": 0.0, "film's_largest_move_Å": 0.8, "lesser_sites_passed": 2}, {"top_eV": 3.66, "top_is": "the highest point of a pull or a band, as no saddle converged", "neighbours_at_the_top_Å": "O 2.27, O 2.31, O 2.46, O 2.52, O 2.55, O 2.65, Al 2.65, Zr 2.91", "next_site_eV": 2.9, "neighbours_there_Å": "O 2.17, O 2.37, O 2.49, O 2.60, Zr 2.85, Al 2.89", "guest_moves_Å": 1.6, "film's_largest_move_Å": 2.4, "lesser_sites_passed": 1}, {"top_eV": 3.81, "neighbours_at_the_top_Å": "O 2.30, O 2.33, O 2.33, O 2.58, O 2.61, Zr 2.66, O 2.69, Al 2.87, Zr 2.97", "next_site_eV": 2.93, "neighbours_there_Å": "O 2.30, O 2.49, O 2.62, O 2.66, O 2.66, Zr 2.73", "guest_moves_Å": 4.7, "film's_largest_move_Å": 1.6, "lesser_sites_passed": 1}], "film's_bonds_changed_at_the_end": {"broken": {"Al–O": 14, "Zr–O": 16}, "made": {"Al–O": 8, "Zr–O": 13}}, "lasting_change_in_the_film_eV": -1.47}}, "cell 2": {"search": "6 paths that a learned potential proposed, 264 pulls and 10 bands met 141 sites and 35 converged saddles, in 12,936 force calls, of which the last 4,724 gained little or nothing.", "r²SCAN": {"first_site": {"film's_bonds_changed": {"broken": {"Al–O": 6, "Zr–O": 1}, "made": {"Al–O": 6, "Zr–O": 1}}, "neighbours_Å": "O 2.60, O 2.67, O 2.71", "guest's_Bader_charge_e": 0.73, "cell's_moment_μB": 0, "highest_filled_level": {"over_the_film's_valence_edge_eV": 0.14, "share_on_the_guest": 0.33}, "film's_strain_energy_eV": 1.77, "atoms_within_3.6_Å_of_the_guest_xyz": "O -0.09 -2.58 0.28; O 2.34 -1.12 0.64; O 0.06 -1.16 2.44; O -2.37 -0.79 1.06; O 0.89 -1.38 -2.40; O 2.27 1.04 -1.48; O -0.67 1.96 -2.13; Al -2.45 0.92 1.42; O -1.87 -0.49 -2.30; O -1.89 2.36 0.65; O -1.31 1.04 2.74; Al 0.37 -2.87 -1.40; Al 1.07 2.34 -1.92; O 1.07 3.04 -0.21; Al 3.23 0.08 -0.25; Al -2.25 1.19 -2.02; Zr 1.45 -2.46 1.69"}, "highest_top": {"distance_from_the_lowest_site_Å": 4.4, "film's_bonds_changed_since_then": {"broken": {"Al–O": 5, "Zr–O": 2}, "made": {"Al–O": 4}}, "neighbours_Å": "O 2.13, O 2.33, O 2.50, O 2.51, O 2.54, Zr 2.66, O 2.71", "guest's_Bader_charge_e": 0.76, "cell's_moment_μB": 0, "highest_filled_level": {"over_the_film's_valence_edge_eV": 1.07, "share_on_the_guest": 0.26}, "lowest_empty_level": {"over_the_film's_valence_edge_eV": 3.93, "share_on_the_guest": 0.08}, "film's_strain_energy_eV": 3.12, "atoms_within_3.6_Å_of_the_guest_xyz": "O -2.01 0.41 -0.56; O 0.00 -2.11 -0.99; O 2.00 -1.29 0.76; O -0.50 2.34 0.77; O 2.02 -0.27 -1.52; Zr 2.50 0.81 0.41; O -1.64 -0.09 2.15; Al -1.69 2.20 -0.58; Al 1.85 -1.99 -0.91; Al -0.39 1.60 2.42; O 1.41 1.62 2.23; O -0.73 -0.02 -3.16; Zr -3.19 -0.63 0.81; Al -1.14 -3.17 -0.13; O -0.41 -3.02 1.46; O 2.27 2.78 -0.12"}, "hops": [{"top_eV": 1.73, "neighbours_at_the_top_Å": "O 2.41, O 2.60, Al 2.60, O 2.61", "next_site_eV": 1.2, "neighbours_there_Å": "O 2.56, O 2.58, O 2.67, O 2.67, Al 2.70, Al 2.96", "guest_moves_Å": 0.5, "film's_largest_move_Å": 1.5, "lesser_sites_passed": 1}, {"top_eV": 3.03, "neighbours_at_the_top_Å": "O 2.19, O 2.35, Zr 2.80", "next_site_eV": 1.5, "neighbours_there_Å": "O 2.21, O 2.43, O 2.64, O 2.65, O 2.69, Zr 2.90, Zr 2.92", "guest_moves_Å": 3.3, "film's_largest_move_Å": 1.8, "lesser_sites_passed": 2}, {"top_eV": 3.84, "neighbours_at_the_top_Å": "O 2.13, O 2.33, O 2.50, O 2.51, O 2.54, Zr 2.66, O 2.71", "next_site_eV": 2.57, "neighbours_there_Å": "O 2.31, O 2.38, O 2.54, Al 2.58, O 2.67, O 2.68, Zr 2.96", "guest_moves_Å": 3.5, "film's_largest_move_Å": 1.1}, {"top_eV": 3.78, "neighbours_at_the_top_Å": "O 2.23, O 2.36, O 2.48, O 2.53, Zr 2.69", "next_site_eV": 0.29, "neighbours_there_Å": "O 2.36, O 2.40, O 2.44, O 2.63, Zr 2.93", "guest_moves_Å": 5.0, "film's_largest_move_Å": 2.0, "lesser_sites_passed": 3}, {"top_eV": 1.33, "neighbours_at_the_top_Å": "O 2.48, O 2.55, O 2.60, O 2.63", "next_site_eV": 0.55, "neighbours_there_Å": "O 2.45, O 2.58, O 2.60, O 2.69, Al 2.90", "guest_moves_Å": 1.0, "film's_largest_move_Å": 2.1, "lesser_sites_passed": 2}, {"top_eV": 2.91, "neighbours_at_the_top_Å": "O 2.36, O 2.42, O 2.57, Al 2.62, O 2.67, Zr 2.74", "next_site_eV": 2.87, "neighbours_there_Å": "O 2.25, O 2.54, O 2.55, O 2.58, Al 2.68, O 2.69, Zr 2.75", "guest_moves_Å": 2.6, "film's_largest_move_Å": 0.9}], "film's_bonds_changed_at_the_end": {"broken": {"Al–O": 8, "Zr–O": 7}, "made": {"Al–O": 11, "Zr–O": 5}}, "lasting_change_in_the_film_eV": 0.25}}}, "run_times": ["further relaxations at one charge, in r²SCAN at the searches' cutoff, in our DFT code, 2 runs (111 atoms): 67 to 71 s each on one H100.", "a stretch of the search for hops, in r²SCAN at the searches' cutoff, in our DFT code, 9 runs (111 atoms): 308 to 2,005 s each on one H100.", "searches for saddles and their ends with a learned potential, and not DFT, 8 runs (111 atoms): 309 to 615 s each on one shared H100.", "saddles from proposed paths, in r²SCAN at the searches' cutoff, in our DFT code, 4 runs (111 atoms): 67 to 118 s each on one H100.", "relaxations of the film with the guest taken out, in r²SCAN at the searches' cutoff, in our DFT code, 4 runs (110 atoms): 116 to 640 s each on 4 vCPUs (AMD EPYC 9755).", "single points in r²SCAN, with the search for lower states, in our DFT code, 10 runs (110 to 111 atoms): 135 to 551 s each on 8 vCPUs (AMD EPYC 9755).", "single points in r²SCAN, then r²SCAN+rVV10, then PBEsol, with the search for lower states, in our DFT code, 6 runs (111 atoms): 97 to 153 s each on 8 vCPUs (AMD EPYC 9755).", "single points in HSE06, then DD-PBE0, with the search for lower states, in our DFT code, 6 runs (111 atoms): 15 to 22 s each on one H100.", "bands that could complete a lower chain, in r²SCAN at the searches' cutoff, in our DFT code (111 atoms): 46 s on one H100."]}